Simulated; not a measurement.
{"formula": "V2Ni8Pt", "space_group": "C2/m", "property": "relaxed structure and formation energy", "method": {"name": "r²SCAN", "program": "dft", "known_error": "On magnetic metals in our tests, it missed measured formation enthalpies by 0.08 eV per atom and volumes by 2% on average. Its competing phases and elements may have used any of our builds. Put on one zero, their energies agreed within 0.13 meV per atom in nine of ten, but about one magnetic run in fifty ended in another state."}, "notes": ["A learned potential took the relaxation's first steps, and DFT finished it. No distortion of lower symmetry was looked for, except any that an order of spins or orbitals brings, so the crystal may be unstable against one.", "The values with spin–orbit coupling rest on a further run, with no atom moved and the spins started along c. All the others leave it out.", "The hull is built from a list of measured and predicted phases of these elements, in the same method. Most of those were relaxed by a learned potential and then loosely by DFT, which in a few left the potential's cell as it was.", "In our tests the cohesive energies of 22 transition metals missed by 0.4 eV per atom on average, and a compound carries its elements' errors in proportion.", "The states at the Fermi level are averaged over about 0.1 eV.", "A label such as Ni1 counts that element's sites, in the structure's order.", "The formation energy is relative to bcc V, ferromagnetic fcc Ni and fcc Pt.", "Our list of phases has no other structure of this formula, so none was compared."], "caution": "Some of these results are doubtful; see the notes after them.", "values": {"formation_energy_eV_per_atom": -0.176, "energy_above_hull_meV_per_atom": 43, "cohesive_energy_eV_per_atom": 4.93, "band_gap_eV": 0.0, "states_at_fermi_level_per_eV_per_atom": 0.95, "unenhanced_sommerfeld_coefficient_mJ_per_K2_per_mol_of_atoms": 2.24, "density_g_per_cm3": 10.26, "volume_Å3_per_atom": 11.28, "magnetic_order": "ferromagnetic", "kind_of_order_is_decided_in_this_method": false, "net_moment_μB_per_formula_unit": 2.35, "formation_energy_with_spin_orbit_eV_per_atom": -0.177, "band_gap_with_spin_orbit_eV": 0.0, "states_at_fermi_level_with_spin_orbit_per_eV_per_atom": 0.96, "dimensions_of_bonding": 3, "is_polar": false, "nearest_neighbours_Å": {"V–Ni": 2.42, "Ni–Ni": 2.47, "Ni–Pt": 2.54}, "neighbours": {"V": "10 Ni at 2.42 to 2.64 Å and 2 Pt at 2.58 Å [cuboctahedron]", "Ni1": "9 Ni at 2.47 to 2.54 Å, 2 V at 2.53 Å and 1 Pt at 2.54 Å [cuboctahedron]", "Ni2": "3 V (1 at 2.42 and 2 at 2.55 Å), 8 Ni at 2.49 to 2.53 Å and 1 Pt at 2.56 Å [cuboctahedron]", "Ni3": "3 V (2 at 2.43 and 1 at 2.44 Å) and 9 Ni at 2.47 to 2.54 Å [cuboctahedron]", "Ni4": "8 Ni at 2.47 to 2.54 Å, 2 Pt at 2.54 Å and 2 V at 2.60 and 2.64 Å [cuboctahedron]", "Pt": "8 Ni (6 at 2.54 and 2 at 2.56 Å) and 4 V at 2.58 Å [cuboctahedron]"}, "shortest_distances_of_other_pairs_Å": {"V–V": 3.55, "Pt–Pt": 3.55}, "lowest_mixture_of_other_formulas": [{"formula": "VNi3", "space_group": "I4/mmm", "share_of_atoms": 0.364, "formation_energy_eV_per_atom": -0.223, "structure_is_from": "the Materials Project"}, {"formula": "VNi2Pt", "space_group": "I-4m2", "share_of_atoms": 0.364, "formation_energy_eV_per_atom": -0.38, "structure_is_from": "Alexandria"}, {"formula": "Ni", "share_of_atoms": 0.273}], "energy_above_that_mixture_meV_per_atom": 43}, "structure": {"cell": {"a": 12.864, "b": 3.551, "c": 5.632, "beta": 105.34}, "sites": [["V", "4i", 0.3566, 0, 0.8065], ["Ni", "4i", 0.0901, 0, 0.4588], ["Ni", "4i", 0.1843, 0, 0.9056], ["Ni", "4i", 0.2698, 0, 0.3657], ["Ni", "4i", 0.4509, 0, 0.275], ["Pt", "2a", 0, 0, 0]], "relaxed_in": "r²SCAN", "before_relaxation": {"source": "a calculated one from the Alexandria database", "space_group": "C2/m", "cell": {"a": 13.007, "b": 3.599, "c": 5.658, "beta": 105}, "sites": [["V", "4i", 0.3573, 0, 0.8075], ["Ni", "4i", 0.091, 0, 0.4581], ["Ni", "4i", 0.184, 0, 0.9053], ["Ni", "4i", 0.2702, 0, 0.3642], ["Ni", "4i", 0.4515, 0, 0.2744], ["Pt", "2a", 0, 0, 0]]}}, "notes_on_the_results": {"notes": ["The magnetic order is undecided, since the lowest states are too close to rank with confidence. DFT often gives a metal weak moments that the real one lacks, so this one's may not be real."]}, "run_times": {"relaxation_and_ground_state": ["The learned potential PET-OMat, first guess at the structure, which DFT may not use (11 atoms): 10 s on 4 vCPUs (AMD EPYC).", "r²SCAN single point, 2 runs (11 atoms): 18 s (392 k-points, light settings) and 20 s (80 k-points, spin-polarised) on 4 vCPUs (AMD EPYC).", "r²SCAN single point, 25 runs (spin-polarised): from 11 s (11 atoms, 432 k-points, light settings) to 2.0 min (22 atoms, 240 k-points, light settings) on 16 vCPUs (AMD EPYC), summing to 15 min.", "r²SCAN relaxation, 2 runs (spin-polarised): 19 s (11 atoms, 336 k-points, 5 steps) and 75 s (22 atoms, 400 k-points, 4 steps) on 16 vCPUs (AMD EPYC).", "r²SCAN single point, 20 runs (spin-polarised, light settings): from 99 s (22 atoms, 196 k-points) to 6.7 min (22 atoms, 216 k-points) on 16 vCPUs (AMD EPYC), summing to 76 min.", "r²SCAN single point (22 atoms, 216 k-points, spin-polarised, light settings): 11 min on 32 vCPUs (Intel Xeon).", "r²SCAN single point with band energies, 2 runs (11 atoms, 800 k-points, bands at 241 k-points, spin-polarised): 31 to 41 s each on 16 vCPUs (AMD EPYC).", "r²SCAN single point with density of states (11 atoms, 196 k-points, 1,568-point k-mesh for the density of states, spin-polarised): 24 s on 16 vCPUs (AMD EPYC).", "r²SCAN+SOC single point with density of states (11 atoms, 196 k-points, 1,568-point k-mesh for the density of states): 70 s on 16 vCPUs (AMD EPYC).", "Together these used 31 vCPU-hours."]}}